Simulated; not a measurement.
{"material": "amorphous Al₂O₃", "defect": "interstitial Br", "method": "These results are calculated by density functional theory, in the hybrid HSE06 unless a key names another functional. The film is modelled by 6 periodic cells, with no surface, which were chosen from 8 for a low energy and a wide gap. First the learned potential PET-MAD-S 1.6 quenched them from the melt at about 60 K/ps, with springs to keep hot anions from pairing. r²SCAN then aged each by keeping whichever of over 100 local disturbances lowered it, and r²SCAN+rVV10 relaxed it to zero stress. Plain r²SCAN then relaxed its atoms once more. Each site is a random hollow of a cell. The film only relaxes about the defect, and isn't melted or annealed with it, so an impurity that was there during growth may be bonded otherwise. The search can move the defect by a bond or more, and to another place at each charge. Our plane-wave PAW DFT code relaxed each charge at fixed volume and spin, first in r²SCAN (500 eV) from distorted starts and from the neighbouring charges' structures, and then in HSE06 (450 eV) from the best of those, at the k-point (¼, ¼, ¼), with Γ too for the band edges. Spin–orbit coupling and zero-point motion are left out. Charged cells have Kumagai and Oba's correction, and vertical levels that of Gake et al., both in our own code, with the film's dielectric constants from perturbation theory in r²SCAN, at Γ in one to three of its cells.", "known_error": "In our tests, mostly on vacancies, H and main-group guests in oxides and nitrides, a site's thermodynamic level in HSE06 moved by 0.05 eV in VASP at the same structures (root mean square), by 0.2 in a cell four times as large, and by 0.2 with 60% more starts, which moved a mean of six sites by 0.1. Most hardly moved, and a few by 1 eV or more. Those starts moved HSE06's vertical levels by 0.4 eV, and formation energies in both HSE06 and r²SCAN by 0.2, apart from two sites in Si₃N₄. Where we compared them, HSE06's gaps of such cells lay from about 1.5 eV under measured ones (SiO₂ and AlN) to about 1 over (Nb₂O₅), so whether a level near an edge is in a real film's gap isn't settled.", "check_against_measurements": "In HSE06, eleven vertical levels in amorphous oxides were 0.9 eV from measured absorption, photoemission and detrapping energies (root mean square), which misses our bar of 0.6, though an absorption also has the attraction that these leave out. The error in a change was 1.2 eV, against 2.1 for predicting none. HSE06's thermodynamic levels in two silicate glasses failed against redox potentials in melts: under 80% of pairs were in order, and changes were worse than predicting none. A melt compensates each charge and these cells don't, and the errors follow the defect's charge, by about 1 eV for each unit.", "definitions": "A level is the Fermi level at which two relaxed charges are equal in energy, whatever barrier lies between them. A vertical level keeps the atoms of its first charge, and has no attraction between electron and hole. Each method's edges are its own highest filled and lowest empty levels of the same cell with nothing added. They can be tail states, and they and the film's own traps can lie on the miscoordinated atoms that a fast quench leaves. U is the level at which a charge gains an electron less that at which it loses one. It is given only at sites where every carrier is on or beside the defect, so its mean needn't be the difference of the mean levels. A carrier counts as spread if under about half of it lies in a sphere of 15 atoms' volume. So small a cell can't hold a shallow, hydrogen-like state. A state with no unpaired electron is spin-restricted. Each method has its own state of each charge, which is the lowest that it found, except that one with a spread carrier has to be 0.7 eV lower to count, and one with a carrier trapped elsewhere 0.5 eV. Charges that weren't tried can be lower, as the film itself can trap further carriers. A bond is any contact within 0.45 Å of the covalent radii's sum that no third atom bridges at over 80°. Formation energies have the Fermi level at the method's own valence edge, and exchange atoms with solid Br₂. They leave out what the glass itself gained, where undoing the defect shows a gain. An atom's spin or share is that in its Voronoi cell.", "charges_tried": ["+1", "0", "−1"], "site": "3 of 6", "place_angstrom": [1.0, 9.5, 9.51], "the_host_cells_atoms_by_number_of_bonds_in_r2scan": {"Al": {"4": 24, "5": 19, "6": 1}, "O": {"2": 4, "3": 59, "4": 3}}, "structure_before_relaxing_made_from_the_r2scan_host": {"lattice_angstrom": [[10.36, -0.039, 0.271], [-0.034, 10.699, -0.003], [0.277, 0.0, 10.578]], "positions_angstrom": {"Al1": [6.64, 3.49, 2.89], "Al2": [4.87, 0.6, 7.61], "Al3": [2.27, 4.06, 1.76], "Al4": [3.29, 3.56, 9.6], "Al5": [0.26, 8.84, 6.88], "Al6": [3.86, 2.22, 3.16], "Al7": [3.17, 7.87, 3.93], "Al8": [5.97, -0.2, 2.23], "Al9": [10.06, 8.43, 10.14], "Al10": [8.07, 2.17, 9.55], "Al11": [4.71, -0.04, 4.65], "Al12": [8.14, 10.13, 8.16], "Al13": [0.46, 6.26, 5.13], "Al14": [3.46, 5.35, 4.43], "Al15": [5.37, 5.02, 0.51], "Al16": [1.55, 4.8, 7.58], "Al17": [7.13, 4.72, 5.48], "Al18": [10.1, 0.79, 10.67], "Al19": [1.89, 7.46, 0.78], "Al20": [8.29, 7.27, 4.02], "Al21": [7.85, 9.95, 4.78], "Al22": [5.95, 6.98, 3.01], "Al23": [2.87, 0.37, 9.79], "Al24": [0.23, 5.87, 2.11], "Al25": [1.54, 1.74, 7.71], "Al26": [4.91, 2.13, 0.48], "Al27": [2.73, 7.64, 8.69], "Al28": [7.89, 6.03, 0.9], "Al29": [6.01, 8.45, 6.64], "Al30": [8.56, 1.35, 2.71], "Al31": [9.77, 3.57, 4.16], "Al32": [2.48, 9.98, 6.29], "Al33": [5.62, 10.11, 9.77], "Al34": [0.95, 1.42, 2.79], "Al35": [4.57, 7.96, 0.97], "Al36": [2.71, 10.08, 2.18], "Al37": [9.54, 3.67, 7.27], "Al38": [4.51, 5.61, 7.4], "Al39": [10.14, 9.27, 2.44], "Al40": [4.81, 3.06, 5.75], "Al41": [7.15, 7.49, 9.43], "Al42": [9.93, 0.85, 5.75], "Al43": [10.46, 4.06, 10.46], "Al44": [6.22, 3.58, 8.28], "O45": [9.73, 6.1, 3.99], "O46": [8.01, 3.18, 8.09], "O47": [0.76, 10.31, 5.93], "O48": [9.71, 9.16, 8.56], "O49": [5.12, 10.07, 6.33], "O50": [7.03, 6.0, 4.34], "O51": [5.39, 2.39, 2.24], "O52": [5.5, 8.72, 2.36], "O53": [8.98, 8.91, 3.73], "O54": [2.1, 6.56, 4.51], "O55": [1.24, 0.91, 9.28], "O56": [1.8, 3.81, 10.6], "O57": [6.08, 3.57, 4.6], "O58": [1.96, 5.85, 1.54], "O59": [8.75, 4.0, 5.64], "O60": [3.99, 3.88, 0.65], "O61": [2.33, 10.07, 0.54], "O62": [8.89, 0.64, 4.27], "O63": [9.52, 5.29, 1.0], "O64": [4.83, 7.33, 7.3], "O65": [8.72, 0.54, 9.47], "O66": [9.81, 9.76, 0.74], "O67": [3.24, 9.4, 4.8], "O68": [7.5, 0.5, 1.72], "O69": [6.82, 5.84, 10.0], "O70": [4.52, 6.76, 4.11], "O71": [0.61, 4.18, 2.72], "O72": [6.48, 0.24, 8.48], "O73": [6.27, 4.9, 6.99], "O74": [6.35, -0.06, 4.04], "O75": [3.4, 4.04, 3.31], "O76": [10.36, 2.04, 7.15], "O77": [5.26, 6.37, 12.15], "O78": [8.5, 10.51, 6.46], "O79": [2.94, 0.8, 7.09], "O80": [3.82, 1.87, 9.85], "O81": [7.62, 7.09, 2.31], "O82": [2.41, 2.12, 2.14], "O83": [4.13, 1.72, 4.85], "O84": [1.13, 10.33, 2.92], "O85": [2.72, 6.01, 7.96], "O86": [10.08, 7.45, 6.29], "O87": [6.79, 4.61, 1.56], "O88": [3.88, 4.59, 5.97], "O89": [6.04, 8.53, 10.32], "O90": [5.19, 0.34, 0.63], "O91": [4.09, 0.24, 2.92], "O92": [7.08, 8.35, 5.21], "O93": [0.41, 2.14, 4.32], "O94": [2.04, 8.68, 7.39], "O95": [2.98, 8.29, 2.2], "O96": [10.09, 1.34, 1.84], "O97": [8.33, 3.04, 3.17], "O98": [6.45, 2.78, 9.97], "O99": [4.09, 10.17, 8.88], "O100": [7.21, 8.49, 7.98], "O101": [10.36, 4.52, 8.72], "O102": [8.67, 7.4, 10.3], "O103": [3.35, 7.56, -0.3], "O104": [0.7, 4.76, 6.04], "O105": [5.34, 2.32, 7.24], "O106": [2.33, 3.29, 8.04], "O107": [1.25, 7.65, 9.76], "O108": [4.68, 4.48, 8.83], "O109": [9.48, 2.62, 10.47], "O110": [10.73, 7.66, 2.03], "Br111": [1.0, 9.5, 9.51]}}, "gap_in_hse06_ev": 5.53, "gap_in_r2scan_ev": 4.41, "levels": [{"charges": "+1/0", "above_valence_edge_in_hse06_ev": 2.14, "below_conduction_edge_in_hse06_ev": 3.39, "above_valence_edge_in_r2scan_ev": 1.11}, {"charges": "0/−1", "above_valence_edge_in_hse06_ev": 1.44, "below_conduction_edge_in_hse06_ev": 4.08, "above_valence_edge_in_r2scan_ev": 0.71}, {"charges": "+1/−1", "above_valence_edge_in_hse06_ev": 1.79, "below_conduction_edge_in_hse06_ev": 3.74, "above_valence_edge_in_r2scan_ev": 0.91}], "vertical_levels": [{"from_charge": "+1", "to_charge": "0", "above_valence_edge_in_hse06_ev": 5.12, "below_conduction_edge_in_hse06_ev": 0.41}, {"from_charge": "0", "to_charge": "−1", "above_valence_edge_in_hse06_ev": 3.25, "below_conduction_edge_in_hse06_ev": 2.27}], "u_by_charge_in_hse06_ev": {"0": -0.7}, "states_in_hse06": [{"charge": "+1", "unpaired_electrons": 0, "carriers": "on or beside the defect", "lowest_of_the_charges_tried_at_fermi_levels": "below 1.79 eV", "formation_energy_in_r2scan_ev": 3.22, "correction_included_in_hse06_ev": 0.52, "bonds_of_the_added_Br": "O at 1.86, O at 2.31, Al at 2.84 Å", "new_bonds_between_anions": ["O107–Br111 at 1.86 Å"], "unpaired_electrons_tried_in_either_method": [0, 2], "starts": {"HSE06": 2, "r²SCAN": 25}, "largest_force_ev_per_angstrom": 0.028, "relaxed_positions_of_atoms_that_moved_over_0.15_angstrom": {"Al1": [6.72, 3.55, 2.67], "Al2": [4.64, 0.37, 7.51], "Al3": [2.35, 4.16, 1.58], "Al5": [-0.7, 9.03, 6.48], "Al6": [3.9, 2.32, 3.03], "Al7": [3.01, 7.88, 4.2], "Al8": [5.95, -0.01, 2.26], "Al9": [9.71, 8.41, 10.16], "Al11": [4.61, 0.06, 4.61], "Al12": [7.84, 10.06, 8.22], "Al13": [0.66, 6.5, 5.22], "Al14": [3.56, 5.37, 4.27], "Al15": [5.26, 5.24, 0.68], "Al16": [1.57, 4.75, 7.74], "Al17": [7.26, 4.55, 5.36], "Al19": [1.94, 7.74, 0.88], "Al20": [8.54, 7.24, 4.29], "Al21": [7.69, 10.01, 4.74], "Al22": [6.1, 7.33, 3.44], "Al23": [2.77, 0.32, 10.0], "Al24": [0.45, 5.94, 2.15], "Al25": [1.48, 1.58, 7.74], "Al27": [4.07, 6.83, 9.05], "Al28": [8.05, 6.1, 1.25], "Al29": [5.82, 8.29, 6.53], "Al30": [8.59, 1.5, 2.85], "Al31": [9.89, 3.88, 4.07], "Al32": [2.12, 9.84, 5.95], "Al33": [5.45, 10.13, 9.81], "Al34": [1.0, 1.59, 2.67], "Al35": [4.65, 8.05, 1.27], "Al36": [2.71, 10.06, 2.45], "Al38": [4.63, 5.18, 7.23], "Al40": [4.93, 3.01, 5.6], "Al41": [6.87, 7.47, 9.48], "Al42": [10.03, 1.1, 5.6], "Al44": [6.22, 3.15, 8.08], "O45": [9.88, 5.9, 4.02], "O46": [8.05, 3.05, 8.03], "O47": [0.43, 10.3, 5.88], "O48": [9.35, 8.97, 8.51], "O49": [4.88, 9.83, 6.25], "O50": [7.17, 6.05, 4.57], "O51": [5.41, 2.55, 2.06], "O52": [5.63, 8.9, 2.5], "O53": [8.96, 9.04, 3.82], "O54": [2.07, 6.34, 4.11], "O55": [1.16, 0.78, 9.34], "O57": [6.16, 3.54, 4.38], "O58": [2.03, 5.97, 1.33], "O59": [8.9, 3.96, 5.64], "O60": [3.99, 4.04, 0.46], "O61": [2.26, 9.95, 0.75], "O62": [8.73, 0.83, 4.47], "O63": [9.63, 5.37, 1.07], "O64": [4.77, 7.0, 7.35], "O66": [9.57, 9.7, 0.77], "O67": [3.09, 9.7, 4.46], "O68": [7.48, 0.73, 1.84], "O69": [5.71, 6.14, 9.7], "O70": [4.52, 6.93, 4.39], "O71": [0.77, 4.17, 2.55], "O72": [6.28, 0.1, 8.43], "O73": [6.26, 4.48, 6.79], "O74": [6.28, 0.14, 4.11], "O75": [3.55, 4.13, 3.08], "O77": [5.45, 6.5, 12.47], "O78": [8.27, 10.11, 6.49], "O79": [2.72, 0.51, 6.96], "O80": [3.7, 1.84, 9.93], "O81": [7.78, 7.15, 2.58], "O82": [2.47, 2.2, 2.0], "O83": [4.02, 1.81, 4.73], "O84": [1.06, 10.49, 2.98], "O85": [2.98, 5.54, 8.47], "O86": [9.59, 7.49, 5.88], "O87": [6.87, 4.72, 1.3], "O88": [3.88, 4.5, 5.78], "O89": [6.04, 8.65, 10.47], "O91": [4.15, 0.4, 2.8], "O92": [6.81, 8.37, 5.01], "O93": [0.41, 2.29, 4.18], "O94": [1.94, 8.05, 5.83], "O95": [3.06, 8.29, 2.38], "O97": [8.42, 3.26, 3.08], "O98": [6.46, 2.62, 9.84], "O99": [3.92, 10.17, 8.95], "O100": [6.92, 8.34, 7.96], "O102": [8.38, 7.17, 10.35], "O103": [3.44, 7.68, -0.08], "O104": [0.79, 5.07, 6.23], "O105": [5.35, 1.97, 6.97], "O106": [2.23, 3.13, 7.97], "O107": [1.04, 7.83, 9.87], "O108": [4.72, 3.95, 8.49], "O110": [10.79, 7.77, 2.17], "Br111": [1.64, 7.97, 8.12]}}, {"charge": "0", "unpaired_electrons": 1, "carriers": "on or beside the defect", "formation_energy_in_r2scan_ev": 4.33, "bonds_of_the_added_Br": "Al at 2.31, Al at 2.60 Å", "atoms_with_most_spin": [{"atom": "O107", "spin": 0.61, "from_the_added_atom_angstrom": 2.3, "bonds": "Al at 1.79, Al at 1.90 Å"}, {"atom": "Br111", "spin": 0.25}], "unpaired_electrons_tried_in_either_method": [1], "starts": {"HSE06": 1, "r²SCAN": 21}, "largest_force_ev_per_angstrom": 0.016, "relaxed_positions_of_atoms_that_moved_over_0.15_angstrom": {"Al1": [6.7, 3.6, 2.79], "Al2": [4.73, 0.46, 7.53], "Al3": [2.37, 4.11, 1.65], "Al5": [-0.69, 8.99, 6.42], "Al7": [2.9, 7.83, 4.15], "Al8": [5.97, -0.05, 2.26], "Al9": [9.79, 8.36, 10.13], "Al12": [7.92, 10.05, 8.23], "Al13": [0.61, 6.51, 5.19], "Al14": [3.56, 5.34, 4.31], "Al15": [5.31, 5.23, 0.64], "Al19": [1.93, 7.6, 0.91], "Al20": [8.48, 7.23, 4.28], "Al21": [7.71, 10.0, 4.72], "Al22": [6.04, 7.3, 3.4], "Al23": [2.81, 0.33, 9.97], "Al24": [0.44, 5.88, 2.21], "Al27": [3.59, 7.29, 8.76], "Al28": [8.04, 6.12, 1.24], "Al29": [5.89, 8.38, 6.56], "Al30": [8.58, 1.46, 2.83], "Al31": [9.84, 3.86, 4.1], "Al32": [2.08, 9.8, 5.93], "Al34": [1.0, 1.59, 2.71], "Al35": [4.63, 8.02, 1.21], "Al36": [2.74, 10.05, 2.42], "Al38": [4.57, 5.34, 7.33], "Al41": [6.89, 7.43, 9.48], "Al42": [10.0, 1.11, 5.64], "Al44": [6.2, 3.35, 8.19], "O45": [9.83, 5.86, 4.02], "O47": [0.41, 10.33, 5.88], "O48": [9.43, 8.96, 8.48], "O49": [5.0, 9.93, 6.28], "O50": [7.11, 6.01, 4.51], "O51": [5.47, 2.51, 2.15], "O52": [5.58, 8.88, 2.46], "O53": [8.98, 9.03, 3.83], "O54": [2.04, 6.19, 4.1], "O58": [2.04, 5.89, 1.42], "O60": [4.03, 3.99, 0.54], "O61": [2.35, 9.97, 0.71], "O62": [8.72, 0.82, 4.47], "O63": [9.62, 5.35, 1.11], "O64": [4.76, 7.18, 7.39], "O67": [3.17, 9.64, 4.52], "O68": [7.56, 0.56, 1.84], "O69": [6.06, 5.97, 9.72], "O70": [4.46, 6.93, 4.37], "O71": [0.74, 4.1, 2.57], "O73": [6.27, 4.71, 6.93], "O74": [6.29, 0.12, 4.09], "O75": [3.58, 4.07, 3.16], "O77": [5.42, 6.48, 12.45], "O78": [8.29, 10.1, 6.48], "O79": [2.73, 0.54, 6.92], "O81": [7.74, 7.18, 2.57], "O85": [2.86, 5.8, 8.18], "O86": [9.46, 7.42, 5.9], "O87": [6.88, 4.73, 1.42], "O91": [4.16, 0.38, 2.82], "O92": [6.81, 8.36, 5.01], "O93": [0.41, 2.28, 4.22], "O94": [1.67, 8.06, 5.52], "O95": [3.03, 8.26, 2.35], "O97": [8.39, 3.21, 3.11], "O100": [6.99, 8.37, 7.98], "O102": [8.42, 7.24, 10.38], "O103": [3.42, 7.56, -0.12], "O104": [0.67, 5.06, 6.23], "O105": [5.35, 2.11, 7.09], "O107": [0.96, 7.49, 10.06], "O108": [4.62, 4.09, 8.57], "O110": [10.82, 7.72, 2.27], "Br111": [1.83, 8.71, 8.27]}}, {"charge": "−1", "unpaired_electrons": 0, "lowest_of_the_charges_tried_at_fermi_levels": "above 1.79 eV", "formation_energy_in_r2scan_ev": 5.04, "correction_included_in_hse06_ev": -0.12, "bonds_of_the_added_Br": "Al at 2.22, Al at 2.34 Å", "unpaired_electrons_tried_in_either_method": [0], "starts": {"HSE06": 1, "r²SCAN": 15}, "largest_force_ev_per_angstrom": 0.013, "relaxed_positions_of_atoms_that_moved_over_0.15_angstrom": {"Al2": [5.18, 0.56, 7.54], "Al5": [-0.46, 8.88, 6.18], "Al7": [2.81, 7.84, 4.22], "Al9": [10.07, 8.34, 10.0], "Al10": [8.11, 2.03, 9.47], "Al12": [8.18, 9.93, 8.16], "Al13": [0.46, 6.45, 5.13], "Al15": [5.32, 5.21, 0.77], "Al19": [1.88, 7.47, 1.09], "Al20": [8.38, 7.21, 4.18], "Al21": [7.72, 9.97, 4.69], "Al22": [5.96, 7.29, 3.36], "Al27": [2.65, 7.13, 9.17], "Al28": [7.85, 6.14, 1.03], "Al31": [9.75, 3.8, 4.08], "Al32": [2.06, 9.96, 5.91], "Al34": [0.96, 1.6, 2.7], "Al35": [4.56, 8.03, 1.16], "Al41": [7.01, 7.51, 9.5], "Al42": [9.94, 1.15, 5.64], "O45": [9.76, 5.76, 3.95], "O47": [0.4, 10.42, 5.74], "O48": [9.71, 8.87, 8.3], "O52": [5.49, 8.88, 2.41], "O54": [2.03, 6.21, 4.29], "O60": [4.02, 4.03, 0.64], "O61": [2.61, 10.0, 0.58], "O62": [8.71, 0.81, 4.43], "O64": [4.9, 7.2, 7.22], "O65": [8.88, 0.41, 9.39], "O66": [9.94, 9.66, 0.65], "O67": [3.25, 9.53, 4.72], "O69": [6.65, 5.93, 10.13], "O70": [4.39, 6.93, 4.33], "O71": [0.59, 3.98, 2.47], "O72": [6.69, 0.22, 8.5], "O74": [6.3, 0.1, 4.04], "O77": [5.31, 6.5, 12.47], "O78": [8.39, 10.01, 6.4], "O79": [2.63, 0.73, 6.76], "O80": [3.76, 1.97, 10.06], "O81": [7.65, 7.16, 2.46], "O85": [2.74, 5.84, 8.07], "O86": [9.29, 7.3, 5.81], "O89": [5.91, 8.6, 10.36], "O90": [5.31, 0.48, 0.65], "O92": [6.8, 8.34, 4.93], "O93": [0.38, 2.29, 4.23], "O94": [1.29, 8.16, 5.46], "O95": [2.9, 8.29, 2.41], "O99": [4.27, 10.57, 8.88], "O103": [3.35, 7.37, -0.01], "O104": [0.57, 4.99, 6.18], "O107": [1.15, 7.37, 10.05], "O108": [4.68, 4.36, 8.72], "O110": [10.7, 7.64, 2.28], "Br111": [2.3, 9.01, 8.03]}}]}